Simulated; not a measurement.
{"material": "Pnma NiGe(101) on I4₁/amd Sn(100)", "family": "joints between two conductors", "design": {"substrate": "Sn", "film": "NiGe", "fit": 1}, "method": "One abrupt interface between two stoichiometric slabs in vacuum, at 0 K, with the film strained to the substrate. Indices are on the axes of each space group's standard setting. Each crystal was relaxed beforehand in r²SCAN+rVV10 in VASP. The learned potential PET-MAD ranked its faces and endings, and with D3 chose the arrangement, and but for magnetic metals and some other magnets set the film's thinning and inner displacements and each slab's far face, which DFT holds as they are. r²SCAN+rVV10 in our DFT code (PAW, 480 eV, dipole correction) relaxed up to 6 Å on each side of the interface, and the same atoms of each slab alone, for up to three pairs of endings. The values are those of the pair with the highest work of separation less the cost of its two cuts, which is the potential's less what the bare slabs gain in DFT.", "check_against_measurements": {"summary": "The works were compared with published values for 30 pairs. The 6 pairs of solid elements, whose values rest on estimated surface energies, were 0.27 J/m² off (root mean square), but the 24 of a metal on a carbide, nitride or boride, mostly measured as liquid drops and then raised by 28% (the median by which the solid metals' calculated surface energies exceed their liquids' measured surface tensions), were 1.3 J/m² too high on average, and their differences hardly beat predicting none (1.15 against 1.26 J/m²). The work functions of 41 faces, nearly all of elements, were 0.31 eV off, and 0.11 eV too low on average. Works between other compounds, and the distance, are unchecked. About a fifth of the library was added after this comparison: most of its magnets, ordered alloys and semimetals, every crystal of over 24 atoms, and those with Pr, Nd or a noble gas.", "properties": {"work of separation": {"bar": "missed, with an error in a change of 1.18 J/m², against a bar of 0.45 and 1.44 for predicting no change", "least_change_taken_as_resolved": "1.45 J/m²"}, "contact potential": {"bar": "missed, with an error in a change of 0.41 eV, against a bar of 0.30 and 0.82 for predicting no change", "least_change_taken_as_resolved": "0.45 eV"}}}, "warnings": ["Nothing tests how far the two crystals would react in time, or whether this interface could be grown. Other faces, endings or oxygen contents can give very different values."], "caution": "Some of these results are doubtful; see the notes after them.", "substrate": {"formula": "Sn", "space_group": "I4_1/amd", "lattice_lengths_A": [5.836, 5.836, 3.185], "face": "(100)", "cells_in_the_ending": 1, "outer_planes_before_relaxing": "Sn₂, Sn₂ at 2.9 Å", "bare_work_function_eV": 4.04}, "film": {"formula": "NiGe", "space_group": "Pnma", "lattice_lengths_A": [5.315, 3.426, 5.777], "face": "(101)", "cells_in_the_ending": 1, "outer_planes_before_relaxing": "Ni₂Ge, Ge at 0.8 Å, Ge at 1.6 Å, Ni₂Ge at 2.4 Å", "on_the_relaxed_bare_face": "each element's outermost atom lies at a depth of 0.0 Å for Ge and 0.1 Å for Ni", "note": "The lattice lengths are the unstrained crystal's, and the bare levels the strained film's.", "bare_work_function_eV": 4.7}, "fit": "4 cells of NiGe(101) on 6 of Sn(100), with [11-1] along [01-2], in 111.5 Å² and 144 atoms; the film is strained by +2.8% and +0.8% in the plane and −1.3% along its normal", "values": {"work_of_separation_J_per_m2": 1.89, "shortest_distance_across_A": 2.58, "contact_potential_eV": 0.66}, "standard_errors": {}, "definitions": {"work_of_separation_J_per_m2": "The energy to part the interface into two relaxed slabs, with the film still strained.", "shortest_distance_across_A": "The shortest distance between an atom of the substrate and one of the film.", "contact_potential_eV": "The film's work function less the substrate's, on the bare faces that join."}, "search": ["the learned potential PET-MAD, with D3's dispersion, relaxed 32 placings of 2 pairs of endings, and has a work of separation of 1.92 J/m² for this one", "Sn ends, before relaxing and in one cell of its face, in Sn₂, Sn₂ at 2.9 Å", "NiGe ends, before relaxing and in one cell of its face, in Ni₂Ge, Ge at 0.8 Å, Ge at 1.6 Å, Ni₂Ge at 2.4 Å"], "other_endings": ["in the same DFT with NiGe ending in Ge, Ni₂Ge at 0.8 Å, Ni₂Ge at 2.3 Å, which ranks 0.29 J/m² behind: contact potential +0.91 eV and work of separation 1.51 J/m², with a bare work function of 4.96 eV for NiGe and Ni–Sn nearest across (its joined cell's furthest atom, of Sn, moved 1.20 Å; less sure, for a rearranged joined cell and a slab that may have changed form)"], "bonding": "shortest distance across 2.58 Å (Ni–Sn, the film's atom first); contacts within 1.17 times their covalent radii and 0.7 Å of both atoms' shortest: Ni–Sn 17.0 per nm² at 2.58–3.02 Å, Ge–Sn 3.6 per nm² at 2.68–2.80 Å", "structure": {"cell_A": [[6.371, 5.836, 0.0], [-6.371, 11.673, 0.0], [0.0, 0.0, 34.56]], "symbols": "Sn Sn Sn Sn Sn Sn Sn Sn Sn Sn Sn Sn Sn Sn Sn Sn Sn Sn Sn Sn Sn Sn Sn Sn Sn Sn Sn Sn Sn Sn Sn Sn Sn Sn Sn Sn Sn Sn Sn Sn Sn Sn Sn Sn Sn Sn Sn Sn Ni Ni Ge Ge Ge Ge Ni Ni Ni Ni Ge Ge Ge Ge Ni Ni Ni Ni Ge Ge Ge Ge Ni Ni Ni Ni Ge Ge Ge Ge Ni Ni Ni Ni Ge Ge Ge Ge Ni Ni Ni Ni Ge Ge Ge Ge Ni Ni Ni Ni Ge Ge Ge Ge Ni Ni Ni Ni Ge Ge Ge Ge Ni Ni Ni Ni Ge Ge Ge Ge Ni Ni Ni Ni Ge Ge Ge Ge Ni Ni Ni Ni Ge Ge Ge Ge Ni Ni Ni Ni Ge Ge Ge Ge Ni Ni", "substrate_atoms": 48, "positions_from_the_learned_potential_A": [[-0.44, 8.76, 6.93], [2.75, 11.68, 6.97], [-2.24, 5.84, 9.69], [-1.76, 8.75, 9.67], [-0.71, 8.79, 12.47], [3.03, 11.64, 12.51], [-2.85, 5.44, 15.63], [-3.07, 8.51, 15.74], [-0.44, 14.6, 6.93], [-3.62, 11.68, 6.97], [-2.24, 11.67, 9.69], [-1.76, 14.59, 9.67], [-0.5, 14.64, 12.79], [-3.53, 11.62, 12.44], [-2.12, 11.27, 15.16], [-2.79, 14.21, 15.57], [2.75, 2.92, 6.93], [5.93, 5.84, 6.97], [-5.42, 11.67, 9.69], [1.42, 2.92, 9.67], [2.71, 2.89, 12.47], [5.96, 5.88, 12.44], [-5.23, 12.11, 15.14], [0.72, 3.56, 15.78], [2.75, 8.76, 6.93], [-0.44, 5.84, 6.97], [0.95, 5.84, 9.69], [1.42, 8.75, 9.67], [2.62, 8.73, 12.46], [-0.2, 5.91, 12.76], [0.03, 6.55, 15.72], [1.08, 9.17, 15.12], [-3.62, 8.76, 6.93], [-0.44, 11.68, 6.97], [0.95, 11.67, 9.69], [1.42, 14.59, 9.67], [-3.78, 8.69, 12.75], [-0.15, 11.69, 12.65], [0.67, 12.33, 15.79], [0.04, 15.34, 15.73], [-0.44, 2.92, 6.93], [2.75, 5.84, 6.97], [4.13, 5.84, 9.69], [4.61, 8.75, 9.67], [-0.49, 2.98, 12.55], [2.88, 5.79, 12.76], [3.32, 5.6, 15.76], [4.29, 8.4, 15.17], [-1.47, 11.89, 27.5], [-4.66, 8.98, 27.47], [-2.39, 9.73, 27.63], [-0.55, 14.05, 27.05], [0.23, 11.39, 26.06], [-1.08, 8.45, 25.4], [-2.01, 10.66, 25.29], [1.16, 13.56, 25.27], [-2.91, 8.64, 23.81], [0.25, 11.53, 23.74], [-0.66, 13.78, 23.74], [-1.97, 10.84, 23.0], [-1.22, 8.13, 22.21], [0.66, 12.5, 21.52], [-0.25, 14.74, 21.47], [-0.26, 10.33, 21.41], [-1.19, 12.73, 19.96], [-1.18, 8.28, 19.9], [-2.09, 10.53, 19.85], [-0.23, 14.92, 19.14], [0.57, 12.27, 18.47], [-0.79, 9.26, 17.7], [-1.59, 11.49, 17.7], [1.52, 14.42, 17.62], [1.72, 1.68, 27.5], [4.9, 4.6, 27.47], [-5.58, 11.19, 27.63], [2.63, 3.84, 27.05], [-2.96, 12.85, 26.06], [-4.27, 9.91, 25.4], [-5.2, 12.12, 25.29], [-2.03, 15.02, 25.27], [0.27, 15.94, 23.81], [-2.93, 12.99, 23.74], [2.52, 3.57, 23.74], [-5.15, 12.3, 23.0], [-4.4, 9.59, 22.2], [-2.52, 13.96, 21.55], [2.93, 4.53, 21.49], [-3.46, 11.8, 21.4], [2.06, 2.46, 19.96], [-4.37, 9.77, 19.9], [-5.29, 12.0, 19.82], [2.97, 4.68, 19.18], [-2.65, 13.65, 18.3], [-3.91, 10.78, 17.7], [1.43, 1.33, 17.61], [-1.75, 15.86, 17.55], [-1.47, 3.14, 27.5], [1.71, 6.06, 27.47], [3.98, 6.81, 27.63], [-0.55, 5.3, 27.05], [0.23, 2.64, 26.06], [5.29, 5.53, 25.4], [4.36, 7.74, 25.29], [1.16, 4.81, 25.27], [3.46, 5.72, 23.81], [0.25, 2.78, 23.74], [-0.66, 5.03, 23.74], [4.4, 7.92, 23.0], [5.15, 5.21, 22.21], [0.66, 3.74, 21.53], [-0.25, 5.99, 21.47], [-0.26, 1.58, 21.41], [-1.18, 3.97, 19.97], [5.19, 5.36, 19.9], [4.28, 7.61, 19.85], [-0.23, 6.16, 19.14], [0.57, 3.5, 18.47], [5.58, 6.34, 17.7], [4.77, 8.57, 17.72], [1.52, 5.66, 17.61], [1.72, 10.43, 27.5], [-1.47, 7.52, 27.47], [0.79, 8.27, 27.63], [2.63, 12.6, 27.05], [3.41, 9.93, 26.06], [2.1, 6.99, 25.4], [1.17, 9.2, 25.29], [-2.03, 6.26, 25.27], [0.27, 7.18, 23.81], [3.44, 10.07, 23.74], [2.52, 12.32, 23.74], [1.22, 9.38, 23.0], [1.97, 6.68, 22.2], [-2.52, 5.21, 21.55], [-3.44, 7.45, 21.49], [2.91, 8.88, 21.4], [2.05, 11.22, 19.96], [2.0, 6.85, 19.89], [1.08, 9.08, 19.81], [-3.39, 7.59, 19.18], [-2.65, 4.89, 18.32], [2.45, 7.87, 17.7], [1.43, 10.1, 17.57], [-1.75, 7.1, 17.53]], "relaxed_positions_A": [[-0.44, 8.76, 6.93], [2.75, 11.68, 6.97], [-2.24, 5.84, 9.69], [-1.76, 8.75, 9.67], [-0.74, 8.79, 12.49], [2.93, 11.63, 12.51], [-2.88, 5.45, 15.61], [-3.11, 8.49, 15.73], [-0.44, 14.6, 6.93], [-3.62, 11.68, 6.97], [-2.24, 11.67, 9.69], [-1.76, 14.59, 9.67], [-0.61, 14.62, 12.79], [-3.64, 11.6, 12.43], [-2.2, 11.29, 15.16], [-2.86, 14.22, 15.61], [2.75, 2.92, 6.93], [5.93, 5.84, 6.97], [-5.42, 11.67, 9.69], [1.42, 2.92, 9.67], [2.63, 2.87, 12.49], [5.91, 5.86, 12.41], [-5.31, 12.06, 15.12], [0.68, 3.53, 15.84], [2.75, 8.76, 6.93], [-0.44, 5.84, 6.97], [0.95, 5.84, 9.69], [1.42, 8.75, 9.67], [2.55, 8.71, 12.47], [-0.29, 5.88, 12.76], [0.03, 6.51, 15.7], [1.04, 9.1, 15.09], [-3.62, 8.76, 6.93], [-0.44, 11.68, 6.97], [0.95, 11.67, 9.69], [1.42, 14.59, 9.67], [-3.86, 8.69, 12.72], [-0.24, 11.69, 12.68], [0.61, 12.28, 15.81], [0.04, 15.29, 15.71], [-0.44, 2.92, 6.93], [2.75, 5.84, 6.97], [4.13, 5.84, 9.69], [4.61, 8.75, 9.67], [-0.56, 2.96, 12.57], [2.8, 5.78, 12.74], [3.33, 5.61, 15.75], [4.29, 8.42, 15.19], [-1.45, 11.92, 27.52], [-4.63, 9.01, 27.49], [-2.37, 9.76, 27.65], [-0.53, 14.08, 27.06], [0.25, 11.42, 26.08], [-1.06, 8.48, 25.42], [-1.99, 10.69, 25.31], [1.18, 13.59, 25.29], [-2.89, 8.67, 23.83], [0.28, 11.56, 23.76], [-0.64, 13.81, 23.75], [-1.94, 10.87, 23.02], [-1.2, 8.16, 22.24], [0.69, 12.53, 21.56], [-0.23, 14.77, 21.47], [-0.24, 10.37, 21.41], [-1.18, 12.7, 20.0], [-1.17, 8.27, 19.93], [-2.09, 10.52, 19.85], [-0.23, 14.9, 19.15], [0.58, 12.24, 18.5], [-0.78, 9.24, 17.72], [-1.6, 11.49, 17.71], [1.51, 14.41, 17.64], [1.74, 1.71, 27.52], [4.92, 4.63, 27.49], [-5.55, 11.22, 27.65], [2.66, 3.87, 27.06], [-2.93, 12.88, 26.08], [-4.24, 9.94, 25.42], [-5.17, 12.15, 25.31], [-2.01, 15.05, 25.29], [0.29, 15.97, 23.83], [-2.91, 13.02, 23.76], [2.55, 3.6, 23.75], [-5.13, 12.33, 23.02], [-4.38, 9.63, 22.24], [-2.49, 13.99, 21.58], [2.95, 4.56, 21.49], [-3.43, 11.83, 21.41], [2.06, 2.44, 20.02], [-4.36, 9.75, 19.93], [-5.28, 11.98, 19.84], [2.98, 4.65, 19.18], [-2.65, 13.64, 18.34], [-3.92, 10.75, 17.74], [1.47, 1.3, 17.61], [-1.72, 15.87, 17.55], [-1.45, 3.17, 27.52], [1.74, 6.09, 27.49], [4.0, 6.84, 27.65], [-0.53, 5.33, 27.06], [0.25, 2.67, 26.08], [5.31, 5.56, 25.42], [4.38, 7.77, 25.31], [1.18, 4.84, 25.29], [3.48, 5.75, 23.83], [0.28, 2.81, 23.76], [-0.64, 5.06, 23.75], [4.43, 7.95, 23.02], [5.18, 5.24, 22.24], [0.69, 3.78, 21.57], [-0.23, 6.02, 21.47], [-0.24, 1.62, 21.42], [-1.18, 3.96, 20.0], [5.2, 5.35, 19.94], [4.28, 7.6, 19.87], [-0.22, 6.14, 19.14], [0.59, 3.47, 18.52], [5.6, 6.34, 17.74], [4.76, 8.57, 17.75], [1.53, 5.65, 17.62], [1.74, 10.46, 27.52], [-1.45, 7.55, 27.49], [0.82, 8.3, 27.65], [2.66, 12.63, 27.06], [3.44, 9.96, 26.08], [2.13, 7.02, 25.42], [1.2, 9.23, 25.31], [-2.01, 6.3, 25.29], [0.29, 7.21, 23.83], [3.46, 10.1, 23.76], [2.55, 12.35, 23.75], [1.24, 9.41, 23.02], [1.98, 6.72, 22.23], [-2.49, 5.24, 21.58], [-3.42, 7.48, 21.48], [2.93, 8.92, 21.41], [2.06, 11.19, 20.0], [2.01, 6.83, 19.93], [1.08, 9.07, 19.82], [-3.39, 7.56, 19.17], [-2.65, 4.89, 18.33], [2.45, 7.84, 17.74], [1.45, 10.05, 17.56], [-1.72, 7.1, 17.53]], "largest_force_eV_per_A": 0.03}, "notes_on_the_results": {"warnings": ["The joined cell has rearranged, moving an atom of Sn in Sn by 1.7 Å, and another search could end elsewhere.", "In the joined cell, through much of the slab of Sn, some distances between neighbours have changed by about 0.3 Å beyond any strain, so it may no longer have the structure that is named."]}, "run_times": ["structure search with the learned potential PET-MAD and D3 (144 atoms): 257 s on 16 vCPUs (AMD EPYC).", "r²SCAN+rVV10 relaxation of a slab in our DFT code, 5 runs (48 to 144 atoms): 39 to 465 s each on 16 vCPUs (AMD EPYC).", "r²SCAN+rVV10 single point of a slab in our DFT code, 2 runs (144 atoms): 328 to 570 s each on 60 vCPUs (Intel Xeon).", "r²SCAN+rVV10 single point of a slab in our DFT code, 3 runs (48 to 96 atoms): 74 to 238 s each on 16 vCPUs (AMD EPYC, Intel Xeon)."]}